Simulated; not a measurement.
{"formula": "Ag4Se", "space_group": "I4/m", "property": "orbital make-up of the electronic states", "method": {"name": "r²SCAN, with Löwdin's projections of the states", "program": "our DFT code", "known_error": "In our tests on 61 crystals, our DFT code and VASP agreed within 0.05 eV on a centre and 1 point on a share nine times in ten, but another choice of orbitals often changes a share by 10 to 60% of itself, and typically moves a centre by 0.1 eV, or by 0.3 for an early metal's d and 0.7 for a metal's p."}, "notes": ["Our DFT code projects the states on free atoms' orbitals, made orthogonal by Löwdin's method, and our own script averages over energy, so counts and shares are approximate.", "A shell's centre is the mean energy of the middle 80% of its filled states, over all its element's atoms, and its marks are the means around their 10% and 90% points. Its count includes its share of the bonds, so a formally empty shell has one too.", "Energies are from the Fermi level, and states are counted down to −12 eV, or −17 for Se 4p. A shell may have gaps between its marks, so its centre is a mean and needn't be a level. Weight in a distant band can pull a mark far out, and the centre too.", "Densities of states are of both spins, and are converged to about 5%, except beside narrow peaks and in dips. Those at the Fermi level are averaged over about 0.1 eV, so beside a steep edge they take in its tail.", "These states are calculated without spin–orbit coupling, which would split Se 4p."], "caution": "Some of these results are doubtful; see the notes after them.", "values": {"filled_shells": {"Ag 4d": {"electrons_per_atom": 9.9, "centre_eV": -4.71, "lower_mark_eV": -6.0, "upper_mark_eV": -3.4}, "Se 4p": {"electrons_per_atom": 4.8, "centre_eV": -3.78, "lower_mark_eV": -6.5, "upper_mark_eV": -1.0}}, "states_at_the_fermi_level_per_eV_per_atom": 0.13, "mean_states_per_eV_per_atom_in_ranges_from_the_fermi_level": {"−1.5 to 0 eV": 0.25, "−0.3 to 0 eV": 0.11, "0 to 0.3 eV": 0.14, "0 to 1.5 eV": 0.24}, "shares_at_the_fermi_level_percent": {"Se 4p": 27, "Ag 4d": 10, "the rest": 63}, "states_at_the_fermi_level_per_eV_per_atom_of_its_element": {"Ag 4d": 0.016, "Se 4p": 0.18}}, "structure": {"cell": {"a": 6.741, "c": 4.032}, "sites": [["Ag", "8h", 0.1935, 0.4051, 0], ["Se", "2a", 0, 0, 0]], "relaxed_in": "r²SCAN", "starting_structure": "a calculated one from the Alexandria database"}, "ground_state": {"method": "r²SCAN", "program": "our DFT code", "energy_above_hull_meV_per_atom": 77, "magnetic_order": "none"}, "notes_on_the_results": {"notes": ["Within 1.5 eV of the Fermi level the density of states, per eV and atom and averaged over about 0.1 eV, is highest (0.54) at −0.95 eV. It stays above half of that from −1.18 to −0.63 eV. Within 1.5 eV of the Fermi level it is lowest (0.10) at −0.20 eV.", "The rest of the states lies in shells that aren't named, such as most elements' outer s, or in no orbital, as between the atoms. At the Fermi level it is so large that the named shells are a poor description. Most metals' empty p shells aren't projected on, so their neighbours' counts and shares take in part of that weight."]}, "run_times": {"this_property": ["Our DFT code, r²SCAN single point with density of states (5 atoms, 10×10×10 k-mesh, 19×19×19 k-mesh for the density of states): 13 s on 16 vCPUs (AMD EPYC)."]}}